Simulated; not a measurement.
{"formula": "In2O3", "space_group": "Ia-3", "property": "the electronic and static permittivities, Born charges and optical vibrations at Γ", "method": {"name": "the dielectric response, starting from the crystal as relaxed in BLYP", "program": "our DFT code", "run_in": "BLYP", "as_run": ["Our DFT code calculated the response to a field and the vibrations at Γ by perturbation theory in BLYP, for the relaxed crystal. The k-mesh may be coarse for the vibrations. It wasn't refined further, since a small error in their forces would change the static permittivity by under 4%."], "by_quantity": ["birefringence: BLYP, of the electrons alone, at long wavelengths; in size", "refractive index: BLYP, of the electrons alone, at long wavelengths"], "in_general": "Perturbation theory gives the electronic permittivity and, except in most magnets, the Born charges. Where it can't take the ground state's functional, another stands in. Harmonic vibrations give the ions' part. Against measurements, r²SCAN's electronic permittivity was typically 5% off (HSE06's 2%), at worst 31% high or 66% low, and the top frequency 3%. Across 120 crystals, r²SCAN's static permittivity was typically 4% off below 20, and 21% above. Our DFT code gives the electrons' response and force constants. A repeat uses VASP. Our own scripts take slopes where runs give only forces or Berry phases, impose symmetry and sum rules, find the modes, and apply Gonze and Lee's formulas.", "caveats": ["In our tests r²SCAN's ε∞ was 7% above measurement in GaAs, but 29% in Cu₂O, whose band edge has d states."]}, "notes": ["Our DFT code calculated the response to a field and the vibrations at Γ by perturbation theory in BLYP, for the relaxed crystal. The k-mesh may be coarse for the vibrations. It wasn't refined further, since a small error in their forces would change the static permittivity by under 4%."], "caution": "Some of these results are doubtful; see the notes after them.", "structure": {"cell": {"a": 10.4}, "sites": [["In", "8a", 0, 0, 0], ["In", "24d", 0.283, 0, 0.25], ["O", "48e", 0.0956, 0.1392, 0.6327]], "relaxed_in": "BLYP", "starting_structure": "a measured one from the Crystallography Open Database"}, "values": {"electronic_permittivity": 5.16, "static_permittivity": 12.8, "refractive_index": 2.271, "birefringence": 0, "lowest_optical_vibration_at_Γ_in_cm⁻¹": 95, "highest_vibration_at_Γ_without_the_longitudinal_shift_in_cm⁻¹": 561, "highest_vibration_at_Γ_with_the_longitudinal_shift_in_cm⁻¹": 561}, "notes_on_the_results": {"notes": ["Electronic permittivity ε∞, with the ions held: 5.16. Well below the gap and above the vibrations, the mean gives a refractive index of 2.271. In BLYP, whose gaps are usually too narrow, the least direct gap is only 0.81 eV, so the index and the figures that follow from it may be too large. In our tests r²SCAN's ε∞ was 7% above measurement in GaAs, but 29% in Cu₂O, whose band edge has d states.", "Born charges in e, as means over directions: In1 +3.29 (principal values +2.60, +3.63 and +3.63), In2 +3.30 (principal values +3.02, +3.25 and +3.64), O −2.20 (principal values −2.56, −2.06 and −1.99).", "Static permittivity, with the ions free and the cell held: 12.8. Of the 7.61 that the ions add to the mean, 3.68 comes from the vibration at 316 cm⁻¹ (kinetic energy 88% O and 12% In), 1.49 from that at 292 cm⁻¹ (89% O and 11% In) and 1.29 from that at 360 cm⁻¹ (93% O). The lowest vibration that adds 0.1 or more is at 194 cm⁻¹ (92% In), and adds 0.20. The polar vibrations' mean frequency, weighted by what each adds and taken over inverse squares, is 308 cm⁻¹.", "Optical vibrations at Γ, without the longitudinal shift, run from 95 to 561 cm⁻¹, and number 117. The lowest one's kinetic energy is 96% In, and the highest one's 97% O. With the field that a long polar wave brings, the polar vibrations reach 549 cm⁻¹ at most, so the highest frequency is still the 561 of one that isn't polar."], "on_the_method": {"caveats": ["In BLYP, whose gaps are usually too narrow, the least direct gap is only 0.81 eV, so the index and the figures that follow from it may be too large."]}}, "run_times": {"this_calculation": ["Our DFT code, BLYP DFPT Γ-point phonons, permittivity and Born charges with their ground state (40 atoms, 4×4×4 k-mesh, 8×8×8 k-mesh for the field's response in a reduced basis): 35 min on 16 vCPUs (Intel Xeon)."]}}